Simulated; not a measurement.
{"formula": "LiSr2Be(B2O5)(BO3)", "space_group": "P2_1/c", "property": "phonon spectrum", "method": {"name": "harmonic phonons by finite displacements in r²SCAN", "program": "The DFT code for the forces and phonopy 4.13 for the interpolation, with our own scripts for the force constants and sums", "known_error": "In our tests of r²SCAN on insulators without moments, the highest optical frequency at Γ, without any longitudinal shift, was typically 1.3% from the measured one (91 crystals) and the entropy at 298 K 1.2% (62), with nine in ten within about 6 and 4%, but one soft polar mode was 30% too low."}, "notes": ["The force constants are from frozen waves at 8 distinct wavevectors, on a superlattice that is at least 12 Å across.", "The LO–TO splitting is from Born charges and ε∞ found by perturbation theory with r²SCAN.", "The optical frequencies at Γ are without the shift of the longitudinal modes.", "The sums over the modes are given whether or not the crystal survives to each temperature, and leave out anharmonicity and thermal expansion.", "An instability between the calculated wavevectors could be missed, as could a weak one to a uniform strain.", "The Debye temperature is that of a Debye spectrum with the same mean frequency, and can lie far from the usual one, which rests on the sound waves.", "The dispersion's lines are in the reciprocal axes of the conventional cell, and run from Γ up to the wave that doubles the primitive cell. A point with * is interpolated, which is least sure for the lowest branches, and can make a real mode imaginary. At ζ = 0 the longitudinal modes have their shift for that direction. Only the lowest and the highest modes are listed, and … stands for the rest.", "Wavevectors q are in the reciprocal axes of the conventional cell.", "The remaining notes are on the crystal's structure and ground state.", "The gap in r²SCAN is typically 20 to 30% too narrow, by our tests."], "structure": {"cell": {"a": 8.596, "b": 6.487, "c": 12.884, "beta": 106.9}, "sites": [["Li", "4e", 0.1256, 0.2291, 0.1709], ["Sr", "4e", 0.1409, 0.7444, 0.5728], ["Sr", "4e", 0.4644, 0.6063, 0.3424], ["Be", "4e", 0.1775, 0.5723, 0.8455], ["B", "4e", 0.0966, 0.5481, 0.294], ["B", "4e", 0.239, 0.2319, 0.4859], ["B", "4e", 0.4384, 0.1502, 0.3811], ["O", "4e", 0.0599, 0.5254, 0.7235], ["O", "4e", 0.1406, 0.0719, 0.4398], ["O", "4e", 0.151, 0.6907, 0.3776], ["O", "4e", 0.1913, 0.0093, 0.731], ["O", "4e", 0.2091, 0.1417, 0.0606], ["O", "4e", 0.3625, 0.5286, 0.8426], ["O", "4e", 0.384, 0.2291, 0.9568], ["O", "4e", 0.4407, 0.7344, 0.1518]], "relaxed_in": "r²SCAN", "starting_structure": "a measured one from the Crystallography Open Database"}, "values": {"has_imaginary_modes": false, "highest_frequency_cm-1": 1498, "optical_frequencies_at_gamma_cm-1": [50, 54, 56, 75, 82, 86, 86, 92, 94, 100, 104, 107, 116, 117, 117, 121, 122, 124, 125, 127, 132, 133, 141, 143, 151, 154, 157, 158, 159, 159, 164, 164, 166, 173, 175, 179, 182, 185, 197, 197, 197, 200, 201, 202, 208, 213, 216, 217, 220, 224, 233, 235, 237, 243, 243, 248, 252, 253, 254, 256, 257, 265, 270, 275, 279, 282, 287, 291, 296, 308, 315, 318, 318, 323, 330, 348, 348, 365, 376, 378, 378, 382, 387, 412, 428, 439, 444, 449, 456, 475, 476, 495, 499, 512, 518, 528, 534, 549, 551, 569, 573, 580, 581, 584, 595, 620, 622, 624, 626, 632, 634, 641, 647, 684, 684, 691, 692, 717, 717, 719, 722, 726, 727, 727, 729, 735, 739, 739, 748, 753, 759, 762, 762, 766, 773, 773, 775, 795, 801, 811, 830, 874, 875, 876, 880, 963, 964, 964, 965, 1013, 1013, 1015, 1015, 1155, 1155, 1162, 1181, 1224, 1235, 1251, 1265, 1276, 1281, 1284, 1286, 1331, 1332, 1341, 1363, 1391, 1395, 1404, 1409, 1431, 1440, 1450, 1456], "highest_longitudinal_frequency_at_gamma_cm-1": 1498, "frequencies_at_zone_boundary_cm-1": {"q = (0, 0, 1/2)": [43, 43, 47, 47, 51, 51, 70, 70, 81, 81, 92, 92, 100, 100, 112, 112, 117, 117, 123, 123, 127, 127, 132, 132, 136, 136, 144, 144, 154, 154, 160, 160, 164, 164, 169, 169, 176, 176, 183, 183, 193, 193, 196, 196, 201, 201, 207, 207, 215, 215, 225, 225, 229, 229, 232, 232, 245, 245, 252, 252, 257, 257, 258, 258, 263, 263, 280, 280, 288, 288, 298, 298, 312, 312, 318, 318, 326, 326, 348, 348, 371, 371, 379, 379, 384, 384, 422, 422, 440, 440, 454, 454, 476, 476, 497, 497, 515, 515, 530, 530, 550, 550, 570, 570, 581, 581, 591, 591, 622, 622, 626, 626, 633, 633, 645, 645, 684, 684, 691, 691, 717, 717, 721, 721, 727, 727, 728, 728, 737, 737, 753, 753, 756, 756, 763, 763, 771, 771, 773, 773, 798, 798, 832, 832, 876, 876, 878, 878, 963, 963, 965, 965, 1013, 1013, 1015, 1015, 1158, 1158, 1177, 1177, 1229, 1229, 1273, 1273, 1276, 1276, 1287, 1287, 1331, 1331, 1360, 1360, 1392, 1392, 1414, 1414, 1437, 1437, 1453, 1453], "q = (1/2, 0, 0)": [48, 56, 58, 58, 69, 77, 83, 84, 85, 87, 91, 94, 96, 97, 99, 108, 114, 116, 123, 127, 128, 129, 132, 134, 136, 136, 137, 142, 155, 157, 158, 165, 166, 167, 171, 174, 175, 178, 179, 180, 180, 190, 191, 192, 202, 204, 208, 211, 214, 217, 219, 222, 225, 226, 234, 240, 241, 246, 247, 248, 252, 257, 260, 260, 268, 271, 273, 278, 288, 290, 291, 306, 311, 314, 319, 323, 325, 333, 346, 351, 370, 371, 373, 377, 385, 392, 415, 422, 441, 443, 447, 452, 475, 479, 488, 502, 512, 518, 527, 532, 559, 562, 568, 572, 576, 581, 589, 594, 616, 622, 623, 625, 631, 636, 645, 645, 686, 686, 691, 691, 716, 718, 720, 723, 726, 727, 728, 728, 738, 740, 741, 745, 752, 755, 764, 765, 773, 773, 777, 789, 792, 805, 811, 827, 874, 878, 879, 880, 963, 964, 964, 965, 1012, 1013, 1014, 1015, 1149, 1160, 1190, 1192, 1224, 1232, 1249, 1272, 1274, 1283, 1285, 1287, 1333, 1336, 1367, 1371, 1391, 1396, 1404, 1428, 1433, 1438, 1459, 1471], "q = (1/2, 0, 1/2)": [56, 56, 64, 64, 71, 71, 72, 72, 85, 85, 94, 94, 102, 102, 111, 111, 115, 115, 121, 121, 124, 124, 131, 131, 139, 139, 143, 143, 154, 154, 156, 156, 165, 165, 172, 172, 176, 176, 181, 181, 190, 190, 194, 194, 197, 197, 207, 207, 215, 215, 220, 220, 230, 230, 234, 234, 240, 240, 250, 250, 256, 256, 263, 263, 266, 266, 283, 283, 286, 286, 298, 298, 312, 312, 319, 319, 329, 329, 349, 349, 373, 373, 374, 374, 389, 389, 418, 418, 441, 441, 450, 450, 477, 477, 495, 495, 516, 516, 529, 529, 561, 561, 568, 568, 583, 583, 589, 589, 619, 619, 627, 627, 632, 632, 644, 644, 686, 686, 691, 691, 717, 717, 721, 721, 726, 726, 728, 728, 738, 738, 743, 743, 756, 756, 762, 762, 773, 773, 784, 784, 794, 794, 823, 823, 876, 876, 880, 880, 964, 964, 965, 965, 1013, 1013, 1015, 1015, 1152, 1152, 1195, 1195, 1227, 1227, 1257, 1257, 1283, 1283, 1286, 1286, 1334, 1334, 1369, 1369, 1388, 1388, 1424, 1424, 1434, 1434, 1467, 1467], "q = (0, 1/2, 0)": [63, 63, 68, 68, 79, 79, 85, 85, 90, 90, 103, 103, 108, 108, 110, 110, 117, 117, 123, 123, 130, 130, 132, 132, 142, 142, 146, 146, 150, 150, 157, 157, 161, 161, 169, 169, 171, 171, 175, 175, 183, 183, 190, 190, 204, 204, 208, 208, 212, 212, 224, 224, 225, 225, 236, 236, 244, 244, 254, 254, 257, 257, 260, 260, 266, 266, 272, 272, 276, 276, 292, 292, 310, 310, 321, 321, 324, 324, 328, 328, 376, 376, 380, 380, 412, 412, 419, 419, 442, 442, 449, 449, 479, 479, 489, 489, 522, 522, 529, 529, 549, 549, 577, 577, 579, 579, 588, 588, 621, 621, 630, 630, 637, 637, 639, 639, 685, 685, 689, 689, 720, 720, 724, 724, 728, 728, 729, 729, 732, 732, 742, 742, 747, 747, 757, 757, 781, 781, 790, 790, 807, 807, 816, 816, 877, 877, 879, 879, 968, 968, 970, 970, 1013, 1013, 1014, 1014, 1154, 1154, 1162, 1162, 1233, 1233, 1239, 1239, 1286, 1286, 1296, 1296, 1334, 1334, 1340, 1340, 1397, 1397, 1420, 1420, 1442, 1442, 1483, 1483], "q = (0, 1/2, 1/2)": [67, 67, 71, 71, 77, 77, 85, 85, 88, 88, 97, 97, 107, 107, 112, 112, 119, 119, 120, 120, 130, 130, 137, 137, 141, 141, 142, 142, 153, 153, 154, 154, 164, 164, 165, 165, 175, 175, 178, 178, 189, 189, 189, 189, 197, 197, 208, 208, 214, 214, 216, 216, 231, 231, 236, 236, 242, 242, 251, 251, 258, 258, 262, 262, 267, 267, 268, 268, 277, 277, 292, 292, 313, 313, 320, 320, 324, 324, 326, 326, 378, 378, 378, 378, 415, 415, 417, 417, 442, 442, 449, 449, 479, 479, 489, 489, 524, 524, 527, 527, 549, 549, 573, 573, 583, 583, 588, 588, 619, 619, 630, 630, 638, 638, 638, 638, 685, 685, 689, 689, 720, 720, 724, 724, 729, 729, 730, 730, 732, 732, 738, 738, 751, 751, 755, 755, 781, 781, 788, 788, 807, 807, 817, 817, 877, 877, 879, 879, 968, 968, 971, 971, 1014, 1014, 1014, 1014, 1157, 1157, 1159, 1159, 1233, 1233, 1239, 1239, 1286, 1286, 1296, 1296, 1336, 1336, 1338, 1338, 1398, 1398, 1419, 1419, 1447, 1447, 1478, 1478], "q = (1/2, 1/2, 1/2)": [68, 68, 77, 77, 78, 78, 88, 88, 99, 99, 102, 102, 107, 107, 108, 108, 122, 122, 122, 122, 127, 127, 132, 132, 137, 137, 145, 145, 152, 152, 155, 155, 163, 163, 172, 172, 174, 174, 179, 179, 187, 187, 188, 188, 198, 198, 208, 208, 211, 211, 217, 217, 228, 228, 235, 235, 250, 250, 250, 250, 254, 254, 257, 257, 261, 261, 265, 265, 287, 287, 294, 294, 316, 316, 321, 321, 326, 326, 327, 327, 371, 371, 386, 386, 413, 413, 420, 420, 440, 440, 451, 451, 476, 476, 487, 487, 525, 525, 527, 527, 545, 545, 571, 571, 583, 583, 588, 588, 620, 620, 630, 630, 638, 638, 638, 638, 687, 687, 689, 689, 720, 720, 725, 725, 729, 729, 730, 730, 732, 732, 741, 741, 748, 748, 750, 750, 788, 788, 789, 789, 807, 807, 809, 809, 878, 878, 880, 880, 968, 968, 970, 970, 1013, 1013, 1014, 1014, 1162, 1162, 1163, 1163, 1234, 1234, 1238, 1238, 1277, 1277, 1298, 1298, 1341, 1341, 1345, 1345, 1393, 1393, 1422, 1422, 1447, 1447, 1480, 1480], "q = (1/2, 1/2, 0)": [70, 70, 70, 70, 82, 82, 86, 86, 102, 102, 105, 105, 106, 106, 114, 114, 117, 117, 125, 125, 128, 128, 131, 131, 136, 136, 140, 140, 149, 149, 157, 157, 163, 163, 173, 173, 175, 175, 179, 179, 184, 184, 195, 195, 200, 200, 204, 204, 211, 211, 213, 213, 228, 228, 235, 235, 246, 246, 252, 252, 256, 256, 258, 258, 262, 262, 274, 274, 277, 277, 295, 295, 311, 311, 322, 322, 325, 325, 333, 333, 371, 371, 386, 386, 413, 413, 420, 420, 440, 440, 451, 451, 476, 476, 487, 487, 523, 523, 529, 529, 545, 545, 575, 575, 580, 580, 586, 586, 621, 621, 631, 631, 635, 635, 640, 640, 686, 686, 689, 689, 720, 720, 725, 725, 728, 728, 730, 730, 734, 734, 741, 741, 747, 747, 751, 751, 784, 784, 796, 796, 802, 802, 810, 810, 878, 878, 880, 880, 968, 968, 970, 970, 1013, 1013, 1014, 1014, 1160, 1160, 1165, 1165, 1235, 1235, 1238, 1238, 1277, 1277, 1298, 1298, 1340, 1340, 1347, 1347, 1393, 1393, 1424, 1424, 1443, 1443, 1482, 1482]}, "dispersion_cm-1": {"(ζ, 0, 0)": {"ζ = 0": [0, 0, 0, 50, 54, 65, 75, 82, 86, 86, 92, 96, 100, 104, 107, 116, 117, "…", 1409, 1431, 1440, 1456, 1471], "ζ = 1/4*": [33, 34, 44, 59, 67, 68, 69, 82, 89, 90, 92, 95, 98, 103, 106, "…", 1419, 1432, 1438, 1458, 1471], "ζ = 1/2": [48, 56, 58, 58, 69, 77, 83, 84, 85, 87, 91, 94, 96, 97, 99, "…", 1428, 1433, 1438, 1459, 1471]}, "(0, ζ, 0)": {"ζ = 0": [0, 0, 0, 50, 54, 56, 75, 82, 86, 86, 92, 94, 100, 104, 107, 116, 117, "…", 1409, 1431, 1450, 1456, 1498], "ζ = 1/4*": [41, 44, 56, 64, 69, 73, 76, 77, 91, 93, 96, 97, 100, 102, 107, "…", 1415, 1435, 1447, 1468, 1493], "ζ = 1/2": [63, 63, 68, 68, 79, 79, 85, 85, 90, 90, 103, 103, 108, 108, 110, 110, 117, 117, 123, 123, 130, 130, 132, 132, 142, 142, 146, 146, 150, 150, "…", 1340, 1340, 1397, 1397, 1420, 1420, 1442, 1442, 1483, 1483]}, "(0, 0, ζ)": {"ζ = 0": [0, 0, 0, 50, 54, 58, 75, 82, 86, 86, 92, 94, 100, 104, 107, 116, 117, "…", 1420, 1431, 1440, 1452, 1456], "ζ = 1/4*": [24, 24, 35, 51, 53, 59, 68, 73, 78, 88, 92, 96, 99, 108, 112, "…", 1418, 1433, 1439, 1452, 1455], "ζ = 1/2": [43, 43, 47, 47, 51, 51, 70, 70, 81, 81, 92, 92, 100, 100, 112, 112, 117, 117, 123, 123, 127, 127, 132, 132, 136, 136, 144, 144, 154, 154, "…", 1360, 1360, 1392, 1392, 1414, 1414, 1437, 1437, 1453, 1453]}}, "density_of_states": {"bin_width_cm-1": 100, "percent_of_modes": [6, 19, 15, 8, 6, 7, 7, 12, 4, 2, 2, 2, 4, 3, 3]}, "mean_frequency_cm-1": 542, "mean_frequency_by_element_cm-1": {"Li": 427, "Sr": 134, "Be": 690, "B": 911, "O": 502}, "debye_temperature_of_the_mean_frequency_K": 1041, "widest_gap_cm-1": 134, "branch_groups": [{"branches": 80, "range_cm-1": [0, 352], "kinetic_energy_percent": {"O": 56, "Sr": 30}}, {"branches": 8, "range_cm-1": [365, 428], "kinetic_energy_percent": {"O": 86}}, {"branches": 4, "range_cm-1": [439, 457], "kinetic_energy_percent": {"O": 71, "B": 13, "Li": 12}}, {"branches": 4, "range_cm-1": [474, 503], "kinetic_energy_percent": {"O": 71, "B": 14, "Li": 12}}, {"branches": 4, "range_cm-1": [512, 534], "kinetic_energy_percent": {"Li": 55, "O": 33}}, {"branches": 8, "range_cm-1": [545, 604], "kinetic_energy_percent": {"O": 49, "Li": 28, "Be": 14}}, {"branches": 8, "range_cm-1": [616, 653], "kinetic_energy_percent": {"O": 66, "Li": 16}}, {"branches": 4, "range_cm-1": [684, 692], "kinetic_energy_percent": {"O": 76, "B": 22}}, {"branches": 24, "range_cm-1": [716, 832], "kinetic_energy_percent": {"B": 36, "O": 34, "Be": 29}}, {"branches": 4, "range_cm-1": [874, 883], "kinetic_energy_percent": {"O": 70, "Be": 16, "B": 13}}, {"branches": 4, "range_cm-1": [963, 971], "kinetic_energy_percent": {"O": 87, "Be": 11}}, {"branches": 4, "range_cm-1": [1012, 1015], "kinetic_energy_percent": {"O": 97}}, {"branches": 4, "range_cm-1": [1149, 1209], "kinetic_energy_percent": {"B": 63, "O": 36}}, {"branches": 8, "range_cm-1": [1224, 1299], "kinetic_energy_percent": {"B": 70, "O": 29}}, {"branches": 12, "range_cm-1": [1331, 1498], "kinetic_energy_percent": {"B": 73, "O": 26}}], "zero_point_energy_meV_per_atom": 100.9, "vibrational_free_energy_meV_per_atom": {"50 K": 101, "100 K": 99, "200 K": 92, "298 K": 78, "600 K": 7, "1000 K": -137}, "vibrational_entropy_J_per_K_mol_atoms": {"50 K": 1.2, "100 K": 4.2, "200 K": 10.5, "298 K": 16.0, "600 K": 28.8, "1000 K": 40.1}, "isochoric_heat_capacity_J_per_K_mol_atoms": {"50 K": 2.6, "100 K": 6.6, "200 K": 11.8, "298 K": 15.4, "600 K": 20.9, "1000 K": 23.2}, "isochoric_specific_heat_at_298_K_J_per_g_K": 0.655, "mean_on_site_force_constant_N_per_m": {"Li": 87, "Sr": 115, "Be": 275, "B": 647, "O": 351}, "rms_displacement_along_one_axis_at_298_K_Å": {"Li": 0.127, "Sr": 0.091, "Be": 0.088, "B": 0.085, "O": 0.103}, "rms_displacement_along_one_axis_at_0_K_Å": {"Li": 0.086, "Sr": 0.042, "Be": 0.06, "B": 0.054, "O": 0.06}, "rms_displacement_by_axis_at_298_K_Å": {"Li": {"a": 0.141, "b": 0.111, "c": 0.111}, "Sr": {"a": 0.095, "b": 0.086, "c": 0.094}, "Be": {"a": 0.089, "b": 0.085, "c": 0.09}, "B": {"a": 0.086, "b": 0.084, "c": 0.083}, "O": {"a": 0.102, "b": 0.1, "c": 0.101}}}, "ground_state": {"method": "r²SCAN", "program": "dft", "energy_above_hull_meV_per_atom": 1, "magnetic_order": "none"}, "notes_on_the_results": {"notes": ["The zone's boundary is listed only where a wave doubles the cell. The softest mode there has 50% of its kinetic energy on Sr and 40% on O. O moves furthest."]}, "run_times": {"this_property": ["r²SCAN single point, 409 runs: from 11 s (60 atoms, 32 k-points) to 3.3 min (120 atoms, 16 k-points) on 16 vCPUs, summing to 8.9 h.", "r²SCAN DFPT permittivity and Born charges with their ground state (60 atoms, 18 k-points, further k-points of its own for the field's response): 44 s on 16 vCPUs (Intel Xeon).", "phonopy, phonon spectrum and thermal properties from given force constants (60 atoms): 25 s on 4 vCPUs (AMD EPYC).", "phonopy, phonon density of states from given force constants (60 atoms): 8 s on 4 vCPUs (AMD EPYC).", "phonopy, phonon dispersion from given force constants (60 atoms): 4 s on 4 vCPUs (AMD EPYC).", "Together these used 142 vCPU-hours."]}}